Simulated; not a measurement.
{"formula": "CaCo2(P2O7)2", "space_group": "P1", "property": "magnetic ordering temperature, exchange couplings and magnons", "method": {"name": "r²SCAN+U (U = 2.3 eV on Co) fit to collinear orders' energies, with a classical Monte Carlo", "program": "The DFT code and UppASD 6.0.2", "known_error": "On oxides and fluorides with a U it was mostly too low, and came within a quarter of the measured ordering temperature for 7 of 9 in our first test but only 1 of 11 in a second, where it gave 0.1 to 2 times the measured one, and it was far too high for a ferromagnetic iodide."}, "notes": ["These values belong to the calculated collinear order, which may well not be the real one, and another order would have others.", "The couplings are from the energies of collinear orders, with the relaxed crystal held. 27 runs were made, in cells of up to 42 atoms. The k-meshes have 18 to 48 points.", "The Curie–Weiss temperature is much rougher than an ordering temperature, and can have the wrong sign where couplings compete.", "A coupling's neighbours are the number of such pairs that an atom of its first site has, on average.", "With the same couplings, quantum spins S would have mean-field and Curie–Weiss temperatures (S + 1)/S times as large as these classical ones.", "With a U the couplings and magnons may still be too strong. Classical spins order too low, which can hide that in the temperature.", "An element's sites are numbered as they come in the structure.", "The remaining notes are on the crystal's structure and ground state.", "In our tests on oxides, the gap in r²SCAN with a U missed measured ones by 0.5 eV on average, and was about as often too wide as too narrow.", "r²SCAN+U can choose the wrong magnetic order, or give one to a crystal that really has none."], "caution": "Some of these results are doubtful; see the notes after them.", "structure": {"cell": {"a": 6.343, "b": 6.25, "c": 6.965, "alpha": 65.37, "beta": 86.14, "gamma": 81.7}, "sites": [["Ca", "1a", -0.0024, 0.0051, -0.005], ["Co", "1a", 0.1528, 0.2802, 0.3055], ["Co", "1a", 0.4518, 0.4329, 0.876], ["P", "1a", 0.2063, 0.6966, 0.4379], ["P", "1a", 0.4184, 0.0103, 0.7303], ["P", "1a", 0.6737, 0.1429, 0.3217], ["P", "1a", 0.9377, 0.563, 0.837], ["O", "1a", 0.0106, 0.6703, 0.597], ["O", "1a", 0.1343, 0.3934, 0.9643], ["O", "1a", 0.1513, 0.597, 0.2827], ["O", "1a", 0.2066, 0.1391, 0.6197], ["O", "1a", 0.201, 0.9625, 0.3012], ["O", "1a", 0.3975, 0.7501, 0.8667], ["O", "1a", 0.406, 0.5758, 0.5629], ["O", "1a", 0.4729, 0.3049, 0.2033], ["O", "1a", 0.4756, 0.1245, 0.8719], ["O", "1a", 0.5978, 0.02, 0.5626], ["O", "1a", 0.7491, 0.9543, 0.2473], ["O", "1a", 0.773, 0.4013, 0.8526], ["O", "1a", 0.8493, 0.2846, 0.3255], ["O", "1a", 0.866, 0.7602, 0.8999]], "relaxed_in": "r²SCAN+U (U = 2.3 eV on Co)", "starting_structure": "a calculated one from the Alexandria database"}, "values": {"neel_temperature_K": null, "mean_field_temperature_K": 72, "curie_weiss_temperature_K": -92, "model_keeps_the_order": true, "magnon_bandwidth_meV": 11, "fastest_magnon_speed_km_per_s": 6.4, "mean_spins_with_what_they_induce_μB": {"Co1": 4.0, "Co2": 4.0}, "chief_couplings": [{"pair": "Co1–Co2", "distance_Å": 3.29, "neighbours": 1, "spins": "parallel", "J_meV": 0.08}, {"pair": "Co1–Co2", "distance_Å": 5.0, "neighbours": 1, "spins": "parallel", "J_meV": -2.95}, {"pair": "Co1–Co2", "distance_Å": 5.27, "neighbours": 1, "spins": "opposed", "J_meV": -1.51}, {"pair": "Co1–Co2", "distance_Å": 5.29, "neighbours": 1, "spins": "opposed", "J_meV": -3.87}, {"pair": "Co1–Co2", "distance_Å": 7.05, "neighbours": 1, "spins": "opposed", "J_meV": -0.07}, {"pair": "Co1–Co2", "distance_Å": 7.43, "neighbours": 1, "spins": "parallel", "J_meV": -0.07}, {"pair": "Co1–Co1", "distance_Å": 6.25, "neighbours": 2, "spins": "opposed", "J_meV": -5.68}, {"pair": "Co1–Co1", "distance_Å": 6.34, "neighbours": 2, "spins": "opposed", "J_meV": -1.16}, {"pair": "Co2–Co2", "distance_Å": 6.25, "neighbours": 2, "spins": "opposed", "J_meV": -6.99}, {"pair": "Co2–Co2", "distance_Å": 6.34, "neighbours": 2, "spins": "opposed", "J_meV": -1.66}]}, "ground_state": {"method": "r²SCAN+U", "program": "dft", "energy_above_hull_meV_per_atom": 49, "magnetic_order": "antiferromagnetic", "kind_of_order_is_decided_in_this_method": false}, "notes_on_the_results": {"notes": ["They are fitted to E = −Σ J e·e over pairs of unit vectors, so a positive J favours parallel spins. There are 16 couplings, out to 7.4 Å, which take in those of longer bonds. Of the couplings, 6 are too small to tell from none, and taken as none. The fit has no separate term for one bond within that reach, at 7.08 Å, so its coupling is either missing or taken in by others. The fit misses the energies by 0.04 meV per spin, where those energies span 21 meV per spin.", "All of one atom's couplings add up to: Co1 +16.2, Co2 +19.8 meV. In such a sum each counts as positive where it favours this order. In the model, parallel spins lie 21 meV per spin above this order, with the structure held.", "In the model this order is stable against every small turn, so no spiral, canting or other order lies lower.", "In a classical Monte Carlo (UppASD) it orders at 39 K, against 72 K in mean field. In one direction the order has next to no stiffness, so the Monte Carlo's figure depends much on the shape of the sample that was simulated, and isn't given as a value.", "The magnons are from linear spin-wave theory without anisotropy. The long waves' speed in the slowest direction couldn't be settled."]}, "run_times": {"this_property": ["r²SCAN+U single point, 27 runs (spin-polarised): from 18 s (42 atoms, 18 k-points) to 42 s (42 atoms, 24 k-points) on 16 vCPUs (AMD EPYC), summing to 12 min.", "UppASD, classical Heisenberg Monte Carlo temperature scan with the model's ground state and spin waves (4 spins and 20 couplings per cell, supercells of some thousands of spins): 35 s on 16 vCPUs (AMD EPYC).", "Together these used 3.5 vCPU-hours."]}}